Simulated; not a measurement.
{"formula": "La2Pd2O5", "space_group": "P4_2/m", "property": "Seebeck coefficient against doping and temperature", "of": {"carriers": "holes"}, "method": {"name": "Boltzmann equation at a constant relaxation time, on r²SCAN's bands with spin–orbit coupling", "program": "The DFT code and BoltzTraP2 26.3.1"}, "notes": ["BoltzTraP2 interpolated the bands from 73 k-points that symmetry leaves distinct, and misses further points near the edges by about 1 meV.", "Each mass is that of one parabolic band with as many holes and the same conductivity or Seebeck coefficient.", "The values without an axis are for grains of all orientations side by side.", "While one sign of carrier conducts, the coefficient depends on how the relaxation time changes with energy, and not on its length. The second set of values has scattering in proportion to the density of states, which in doped crystals missed measurements by more, nearly always falling short, and sometimes had the wrong sign.", "Doping only moves the Fermi level in the static crystal's bands, which is crude at 10²¹ per cm³. Phonon drag and polarons are left out, and whether the crystal can be so doped or so heated isn't calculated.", "The remaining notes are on the crystal's structure and ground state.", "In our tests on compounds of Rh, Ir, Pd, Pt or Au with oxygen or a halogen, the gap in r²SCAN was typically 30 to 50% narrower than HSE06's, which may itself be too wide."], "caution": "Some of these results are doubtful; see the notes after them.", "values": {"net_doping_per_cm3": [1e+18, 1e+19, 1e+20, 1e+21], "seebeck_coefficient_microvolt_per_K": {"300 K": [713, 515, 316, 117], "600 K": [778, 580, 382, 187], "900 K": [735, 627, 430, 234]}, "seebeck_coefficient_with_scattering_by_density_of_states_microvolt_per_K": {"300 K": [688, 490, 292, 94], "600 K": [752, 553, 355, 158], "900 K": [350, 599, 407, 213]}, "seebeck_coefficient_by_axis_microvolt_per_K": {"a": {"300 K": [711, 513, 314, 122], "600 K": [807, 608, 411, 222], "900 K": [756, 658, 462, 267]}, "c": {"300 K": [714, 516, 317, 114], "600 K": [764, 565, 367, 167], "900 K": [721, 606, 408, 211]}}, "conductivity_over_relaxation_time_1e18_per_ohm_m_s": {"300 K": [0.0048, 0.048, 0.47, 3.9], "600 K": [0.0028, 0.028, 0.27, 2.4], "900 K": [0.002, 0.019, 0.19, 1.7]}, "conductivity_over_relaxation_time_by_axis_1e18_per_ohm_m_s": {"a": {"300 K": [0.0022, 0.022, 0.22, 1.7], "600 K": [0.0014, 0.014, 0.14, 1.3], "900 K": [0.0012, 0.011, 0.11, 1.1]}, "c": {"300 K": [0.01, 0.1, 0.99, 8.2], "600 K": [0.0054, 0.054, 0.54, 4.6], "900 K": [0.0036, 0.034, 0.34, 3.0]}}, "undoped_seebeck_coefficient_microvolt_per_K": {"900 K": -638}, "undoped_seebeck_coefficient_with_scattering_by_density_of_states_microvolt_per_K": {"900 K": -790}, "undoped_seebeck_coefficient_by_axis_microvolt_per_K": {"a": {"900 K": -638}, "c": {"900 K": -637}}, "undoped_conductivity_over_relaxation_time_1e18_per_ohm_m_s": {"900 K": 0.0012}, "undoped_conductivity_over_relaxation_time_by_axis_1e18_per_ohm_m_s": {"a": {"900 K": 0.0008}, "c": {"900 K": 0.0021}}, "undoped_carriers_of_each_sign_per_cm3": {"900 K": 9e+16}, "fermi_level_below_the_valence_band_top_eV": {"300 K": [-0.17, -0.11, -0.04, 0.03], "600 K": [-0.39, -0.27, -0.15, -0.02], "900 K": [-0.62, -0.45, -0.27, -0.08]}, "conductivity_mass_in_electron_masses": {"300 K": [5.8, 5.8, 5.9, 7.3], "600 K": [10, 10, 10, 12], "900 K": [15, 15, 15, 16]}, "seebeck_mass_in_electron_masses": {"300 K": [5.5, 5.5, 5.4, 4.4], "600 K": [4.5, 4.5, 4.5, 4.3], "900 K": [4.4, 4.4, 4.4, 4.3]}, "highest_power_factor_over_relaxation_time_1e10_W_per_m_K2_s": {"300 K": 6.8, "600 K": 8.3, "900 K": 9.5}, "doping_at_that_power_factor_per_cm3": {"300 K": 4e+20, "600 K": 1e+21, "900 K": 1e+21}, "seebeck_coefficient_at_that_power_factor_microvolt_per_K": {"300 K": 190, "600 K": 190, "900 K": 234}, "gap_of_these_bands_eV": 1.45}, "structure": {"cell": {"a": 6.711, "c": 5.625}, "sites": [["La", "4j", 0.1078, 0.2632, 0], ["Pd", "4j", 0.4052, 0.6898, 0], ["O", "2e", 0, 0, 0.25], ["O", "8k", 0.2018, 0.5944, 0.2423]], "relaxed_in": "r²SCAN", "starting_structure": "a measured one from the Crystallography Open Database"}, "ground_state": {"method": "r²SCAN", "program": "dft", "energy_above_hull_meV_per_atom": 0, "magnetic_order": "none"}, "notes_on_the_results": {"notes": ["The undoped crystal's own electrons and holes change the coefficient by 10 μV/K or more up to 10¹⁸ per cm³ at 900 K, and the second set's often at heavier doping and lower temperature too. Those values hang on the gap, and on giving electrons and holes the same relaxation time. r²SCAN usually makes a gap too narrow. HSE06 gives these bands a gap of 2.84 eV.", "The holes are so heavy that they may hop rather than move in bands, which the calculation assumes.", "The bands have a gap of 1.45 eV, against a gap of 1.47 eV without spin–orbit coupling. r²SCAN puts empty f bands too low and filled ones too high, so these results would be unreliable if the narrow f bands of La lay near a band edge, which this calculation doesn't tell.", "Within 0.3 eV of their top, the valence bands have maxima at M (one valley), at M (one valley, 0.11 eV lower), at Z (one valley, 0.14 eV lower) and at M (one valley, 0.18 eV lower). Valleys with a barrier of under 15 meV between them count as one.", "The undoped values hang on the gap, and the coefficient above all on the assumption that electrons and holes have the same relaxation time. At 900 K they hold only for a perfect crystal, since a real one's defects can outnumber so few carriers. At 300 and 600 K the gap is too wide for the sums to give them.", "The highest power factor is sought among the dopings of 10¹⁷ to 10²¹ per cm³ that give the coefficient the carriers' own sign, and leave the Fermi level within 0.5 eV of the gap. At 900 K it is still rising at one of those limits."], "on_the_method": {"known_error": "In our only tests with gaps over 1 eV in r²SCAN, on three oxides and TiCoSb, whose gaps reach 2.2 eV, it fell short of all 14 measured coefficients, typically by a third."}}, "run_times": {"this_property": ["r²SCAN+SOC single point with band energies, 2 runs (18 atoms, 36 k-points): 24 s (bands at 28 k-points) and 47 s (bands at 81 k-points) on 16 vCPUs (AMD EPYC).", "BoltzTraP2, band interpolation and Boltzmann transport (18 atoms, 15 bands, 73 irreducible k-points): 4 s on 4 vCPUs (AMD EPYC).", "BoltzTraP2, band interpolation and search for valleys (18 atoms, 15 bands, 73 irreducible k-points): 3 s on 4 vCPUs (AMD EPYC).", "Together these used 19 vCPU-minutes."]}}